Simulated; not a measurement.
{"formula": "Cu2InGaO4", "space_group": "P-3m1", "property": "relaxed structure and formation energy", "method": {"name": "r²SCAN", "program": "our DFT code", "known_error": "On oxides and halides in our tests, it missed measured formation enthalpies by 0.07 eV per atom and volumes by 1% on average. Its competing phases and elements may have used any of our builds. Put on one zero, their energies agreed within 0.13 meV per atom in nine of ten, but about one magnetic run in fifty ended in another state."}, "notes": ["A learned potential took the relaxation's first steps, and DFT finished it. No distortion of lower symmetry was looked for, except any that an order of spins or orbitals brings, so the crystal may be unstable against one.", "The hull is built from a list of measured and predicted phases of these elements, in the same method. Most of those were relaxed by a learned potential and then loosely by DFT, which in a few left the potential's cell as it was.", "In our tests the cohesive energies of 22 transition metals missed by 0.4 eV per atom on average, and a compound carries its elements' errors in proportion.", "A label such as O1 counts that element's sites, in the structure's order.", "The formation energy is relative to fcc Cu, tetragonal In, α-Ga and O₂ molecules.", "Our list of phases has no other structure of this formula, so none was compared.", "r²SCAN binds monovalent Cu in oxides too weakly against divalent Cu and the metal, by about 0.1 eV for each Cu atom in our test against measurement. So it makes Cu₂O unstable against CuO and Cu, though the real one is stable.", "r²SCAN puts Cu's and Ag's filled d levels too high, so such a compound's gap is typically 0.8 to 1.5 eV too narrow, and can close."], "values": {"formation_energy_eV_per_atom": -1.363, "energy_above_hull_meV_per_atom": 66, "cohesive_energy_eV_per_atom": 4.41, "band_gap_eV": 0.8, "gap_is_direct": false, "least_direct_gap_eV": 1.5, "density_g_per_cm3": 6.36, "volume_Å3_per_atom": 12.27, "magnetic_order": "none", "dimensions_of_bonding": 3, "is_polar": false, "nearest_neighbours_Å": {"Cu–O": 1.84, "Ga–O": 2.04, "In–O": 2.14}, "neighbours": {"Cu": "2 O at 1.84 Å (180° apart)", "In": "6 O at 2.14 Å [InO₆ octahedron, angles 86 to 94°]", "Ga": "6 O at 2.04 Å [GaO₆ octahedron, angles 80 to 100°]", "O1": "1 Cu at 1.84 Å and 3 In at 2.14 Å", "O2": "1 Cu at 1.84 Å and 3 Ga at 2.04 Å"}, "shortest_distances_of_other_pairs_Å": {"Cu–Cu": 3.13, "In–In": 3.13, "Ga–Ga": 3.13, "Cu–Ga": 3.33, "Cu–In": 3.49}, "lowest_mixture_of_other_formulas": [{"formula": "CuGaO2", "space_group": "R-3m", "share_of_atoms": 0.5, "formation_energy_eV_per_atom": -1.509, "structure_is_from": "the Materials Project"}, {"formula": "In2O3", "space_group": "Ia-3", "share_of_atoms": 0.312, "formation_energy_eV_per_atom": -1.851, "structure_is_from": "the Materials Project"}, {"formula": "CuO", "space_group": "C2/c", "share_of_atoms": 0.125, "formation_energy_eV_per_atom": -0.771, "structure_is_from": "the Materials Project"}, {"formula": "Cu", "share_of_atoms": 0.062}], "energy_above_that_mixture_meV_per_atom": 66}, "structure": {"cell": {"a": 3.132, "c": 11.548}, "sites": [["Cu", "2d", "1/3", "2/3", 0.2584], ["In", "1a", 0, 0, 0], ["Ga", "1b", 0, 0, 0.5], ["O", "2d", "1/3", "2/3", 0.0992], ["O", "2d", "1/3", "2/3", 0.4177]], "relaxed_in": "r²SCAN", "before_relaxation": {"source": "a calculated one from the Open Quantum Materials Database", "space_group": "P-3m1", "cell": {"a": 3.13, "c": 11.617}, "sites": [["Cu", "2d", "1/3", "2/3", 0.2585], ["In", "1a", 0, 0, 0], ["Ga", "1b", 0, 0, 0.5], ["O", "2d", "1/3", "2/3", 0.1006], ["O", "2d", "1/3", "2/3", 0.4168]]}}, "repeats": [{"of": "relaxation and ground state", "report": ["VASP relaxed Cu₂InGaO₄ again in r²SCAN, from our DFT code's structure but with its own starting spins, with VASP's own PAW files and energies of the elements. Our DFT code's values are in brackets.", "It has space group P-3m1, with a = 3.135 Å (3.132 Å), c = 11.552 Å (11.548 Å), and no atom shifted by more than 0.003 Å within the cell.", "Formation energy: −1.362 eV per atom (−1.363).", "Volume: 12.29 Å³ per atom (12.27).", "Gap: 0.80 eV (0.80)."], "run_times": {"this_calculation": ["The learned potential PET-OMat, finite-difference Hessian to precondition DFT's relaxation (8 atoms): 9 s on 4 vCPUs (Intel Xeon)."]}}], "notes_on_the_results": {"notes": ["Through its 6 O, In shares edges with 6 In. Through its 6 O, Ga shares edges with 6 Ga. That count leaves out Cu.", "No lower state came from starting with parallel or opposed spins.", "The band gap is indirect, from H to Γ. The least direct gap lies at Γ."]}, "run_times": {"relaxation_and_ground_state": ["The learned potential PET-MAD, first guess at the structure, which DFT may not use (8 atoms): 20 s on 4 vCPUs (AMD EPYC).", "Our DFT code, r²SCAN single point, 4 runs (8 atoms): from 4 s (144 k-points, spin-polarised) to 13 s (144 k-points, spin-polarised, light settings) on 4 vCPUs, summing to 34 s.", "Our DFT code, r²SCAN relaxation (8 atoms, 225 k-points, 5 steps): 5 s on 4 vCPUs (AMD EPYC 9R05).", "Our DFT code, r²SCAN single point with band energies, 2 runs (8 atoms, 300 k-points): 5 s (bands at 49 k-points) and 9 s (bands at 179 k-points) on 4 vCPUs (AMD EPYC).", "Together these used 4.9 vCPU-minutes."]}}